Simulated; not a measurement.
{"formula": "RhTe", "space_group": "P6_3/mmc", "property": "electric field gradients and quadrupole couplings", "method": {"name": "r²SCAN", "program": "dft", "known_error": "In our tests on 74 crystals, 83 quadrupole couplings of various elements lay typically 10% from the measured ones, and within 25% four times in five, though small ones can be far off."}, "notes": ["Spin–orbit coupling is left out, which can move the gradients at and beside Te. In our tests it moved some heavy elements' by next to nothing, and Bi's in Bi₂Se₃ by over half.", "The remaining notes are on the crystal's structure and ground state.", "A real form can lie above another if it is made at high pressure or temperature. DFT can also misrank two forms, as r²SCAN puts rutile above anatase, and hcp Co above bcc."], "caution": "Some of these results are doubtful; see the notes after them.", "values": {"sites": null}, "structure": {"cell": {"a": 4.021, "c": 5.708}, "sites": [["Rh", "2a", 0, 0, 0], ["Te", "2c", "1/3", "2/3", 0.25]], "relaxed_in": "r²SCAN", "starting_structure": "a measured one from the Crystallography Open Database"}, "ground_state": {"method": "r²SCAN", "program": "dft", "energy_above_hull_meV_per_atom": 54, "magnetic_order": "none"}, "notes_on_the_results": {"notes": ["The gradients are for atoms at rest. Vzz is the tensor's principal value of largest size, in 10²¹ V/m², and η its asymmetry. None is given as a value, since a gradient at Rh didn't settle.", "The gradient at Rh didn't settle, since its Vzz of about −0.22 changes by 0.07 on a coarser mesh of k-points.", "Vzz at other sites: Te +2.41.", "At another element's site that isn't called unsure, a coarser mesh of k-points may change the gradient by up to a quarter, or by 0.04 × 10²¹ V/m² where it is small.", "The remaining notes are on the crystal's structure and ground state.", "The crystal lies 54 meV per atom above another structure of this formula, one built by analogy with a form of Rh₂SnTe, in space group P2_1/c."]}, "run_times": {"this_property": ["r²SCAN single point with electric field gradients (4 atoms, 15,680 k-points): 12 s on 16 vCPUs (AMD EPYC).", "r²SCAN single point with electric field gradients (4 atoms, 6,000 k-points): 10 s on 4 vCPUs (AMD EPYC).", "Together these used 3.9 vCPU-minutes."]}}